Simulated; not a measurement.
{"formula": "SrCaZnF6", "space_group": "P-31c", "property": "band gap under pressure", "method": {"name": "r²SCAN, from cells of slightly less and more volume with the shape and atoms relaxed, at 0 K", "program": "dft", "known_error": "In our tests of r²SCAN on nine mostly stiff crystals without moments, the gap's dE/d ln V was on average 1.0 eV from the measured one and its dE/dP 7 meV per GPa, though a soft crystal's error per GPa can be many times that."}, "notes": ["The remaining notes are on the crystal's structure and ground state.", "The gap of a halide in r²SCAN is typically 25 to 35% too narrow, by our tests."], "values": {"gap_slope_with_pressure_meV_per_GPa": 27.6, "gap_slope_with_log_volume_eV": -1.72, "least_direct_gap_slope_with_log_volume_eV": -1.72, "hydrostatic_bulk_modulus_GPa": 62.6}, "structure": {"cell": {"a": 5.608, "c": 10.222}, "sites": [["Sr", "2b", 0, 0, 0], ["Ca", "2c", "1/3", "2/3", 0.25], ["Zn", "2d", "2/3", "1/3", 0.25], ["F", "12i", 0.028, 0.3667, 0.6395]], "relaxed_in": "r²SCAN", "starting_structure": "a calculated one from the Alexandria database"}, "ground_state": {"method": "r²SCAN", "program": "dft", "energy_above_hull_meV_per_atom": 72, "band_gap_eV": 6.09, "magnetic_order": "none"}, "notes_on_the_results": {"notes": ["With 2% less and more volume (steps of 0.02 in ln V), and the shape and atoms relaxed, the pressure changes by +1.29 and −1.21 GPa, which is a bulk modulus of 62.6 GPa. Each 1% of volume changes a by 0.14% and c by 0.72%.", "The r²SCAN gap changes by +33 meV when squeezed and by −36 meV when stretched, so dE/d ln V is −1.72 eV and dE/dP is 27.6 meV per GPa.", "The gap stays direct, so the least direct gap has nearly the same slope."]}, "run_times": {"this_property": ["r²SCAN relaxation in a fixed cell, 7 runs (18 atoms, 196 k-points): from 8 s (1 step) to 15 s (4 steps) on 16 vCPUs (AMD EPYC), summing to 78 s.", "r²SCAN single point with band energies, 3 runs (18 atoms, 48 k-points, bands at 30 k-points): 19 to 20 s each on 4 vCPUs (AMD EPYC), summing to 58 s.", "Together these used 25 vCPU-minutes."]}}